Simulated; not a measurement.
{"formula": "KCdSbBr6", "space_group": "P312", "property": "band gap", "method": {"name": "HSE06, without phonons or spin–orbit coupling, but for the values that name the coupling", "program": "dft", "known_error": "In our tests on 31 oxides and halides of Zn, Cd, Ga, In, Ge, Sn or Sb, HSE06's gap was nearly always narrower than the measured one, by 0.55 eV on average."}, "notes": ["HSE06's band edges were sought on its k-mesh, at points where the ground state's bands lie at or near their edges, and where its own levels pointed to a narrower gap. So a place that symmetry doesn't fix is usually taken from those bands, and is only rough.", "The change that spin–orbit coupling makes to the gap is from HSE06 made self-consistent with it.", "Coordinates of k are in the reciprocal axes of the conventional cell."], "structure": {"cell": {"a": 7.187, "c": 6.911}, "sites": [["K", "1a", 0, 0, 0], ["Cd", "1d", "1/3", "2/3", 0.5], ["Sb", "1f", "2/3", "1/3", 0.5], ["Br", "6l", 0.0044, 0.3712, 0.2656]], "relaxed_in": "r²SCAN+rVV10", "starting_structure": "a calculated one from the Alexandria database"}, "values": {"band_gap_eV": 3.65, "gap_type": "direct", "valence_top_at": "near k = (0.67, −0.33, 0.23)", "conduction_bottom_at": "near k = (0.67, −0.33, 0.23)", "least_direct_gap_eV": 3.65, "band_gap_with_spin_orbit_eV": 3.35, "least_direct_gap_with_spin_orbit_eV": 3.35}, "ground_state": {"method": "r²SCAN+rVV10", "program": "dft", "energy_above_hull_meV_per_atom": 33, "band_gap_eV": 3.15, "band_gap_with_spin_orbit_eV": 2.87, "magnetic_order": "none"}, "run_times": {"this_property": ["HSE06 single point with band energies, 2 runs (9 atoms, 3×3×3 k-mesh): 24 s (bands at 4 k-points) and 28 s (bands at 3 k-points) on 16 vCPUs (Intel Xeon).", "HSE06+SOC single point with band energies (9 atoms, 3×3×3 k-mesh, bands at 3 k-points): 4.3 min on 16 vCPUs (Intel Xeon).", "Together these used 82 vCPU-minutes."]}}